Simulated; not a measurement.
{"formula": "Mn2AlO6", "space_group": "P-31m", "property": "Bader charges", "method": {"name": "r²SCAN+U (U = 1.7 eV on Mn), with Bader's analysis of the density", "program": "our DFT code", "known_error": "In our tests on over 100 crystals, our DFT code's and VASP's mean charges of an element differed by 0.01 e in the median, and by about 0.3 e at most, in perchlorates, where our DFT code's match a calculation with all the electrons."}, "notes": ["A Bader charge is not an oxidation state: in a salt it's usually smaller, and in an alloy it also counts how the atoms share the space.", "Our own script averages the atoms' charges, and gives any maximum of the density on a bond between two like atoms of a non-metal or metalloid to those atoms.", "Electrons between the atoms, as in an electride, count as an atom's unless the density has a maximum there.", "The remaining notes are on the crystal's structure and ground state.", "r²SCAN+U can choose the wrong magnetic order, or give one to a crystal that really has none."], "caution": "The crystal's structure or ground state is in some doubt; see the notes after the results.", "values": {"mean_charges_e": {"Mn": 2.04, "Al": 2.6, "O": -1.11}, "mean_basin_volumes_Å3": {"Mn": 6.4, "Al": 3.3, "O": 10.9}}, "structure": {"cell": {"a": 4.767, "c": 4.139}, "sites": [["Mn", "2c", "1/3", "2/3", 0], ["Al", "1b", 0, 0, 0.5], ["O", "6k", 0.3383, 0, 0.2451]], "relaxed_in": "r²SCAN+U (U = 1.7 eV on Mn)", "starting_structure": "a calculated one from the Alexandria database"}, "ground_state": {"method": "r²SCAN+U", "program": "our DFT code", "energy_above_hull_meV_per_atom": 111, "magnetic_order": "ferromagnetic"}, "notes_on_the_results": {"notes": ["The remaining notes are on the crystal's structure and ground state.", "The Mn ions lie on a symmetry axis and, by a rough count from the net moment, may have their d level partly filled. Uniform strains that split it led to no clearly lower state, but no run started from a Jahn–Teller distortion that alternates from ion to ion. So r²SCAN+U could have missed a gap that needs such a distortion, or an order of the orbitals or charges.", "The crystal comes out as a metal with its U, which suits insulators: a U favours moments, and an order of charges or orbitals that would open a gap can be missed."]}, "run_times": {"this_property": ["Our DFT code, r²SCAN+U single point with Bader charges (9 atoms, 1,200 k-points, spin-polarised): 17 s on 16 vCPUs (AMD EPYC)."]}}